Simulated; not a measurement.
{"formula": "LaIrIn2Bi", "space_group": "P4/mmm", "property": "relaxed structure and formation energy", "method": {"name": "r²SCAN+rVV10", "program": "dft"}, "notes": ["A learned potential took the relaxation's first steps, and DFT finished it. No distortion of lower symmetry was looked for, except any that an order of spins or orbitals brings, so the crystal may be unstable against one.", "The values with spin–orbit coupling rest on a further run, with no atom moved. All the others leave it out.", "The hull is built from a list of measured and predicted phases of these elements, in the same method. Most of those were relaxed by a learned potential and then loosely by DFT, which in a few left the potential's cell as it was.", "In our tests the cohesive energies of 22 transition metals missed by 0.4 eV per atom on average, and a compound carries its elements' errors in proportion.", "Without spin–orbit coupling, which lowers free atoms of Tl, Pb, Bi and Po, the cohesive energy is too high.", "The states at the Fermi level are averaged over about 0.1 eV.", "The formation energy is relative to double hcp La, fcc Ir, fcc In and rhombohedral Bi.", "Our list of phases has no other structure of this formula, so none was compared."], "caution": "Some of these results are doubtful; see the notes after them.", "values": {"formation_energy_eV_per_atom": -0.542, "energy_above_hull_meV_per_atom": 134, "cohesive_energy_eV_per_atom": 4.48, "band_gap_eV": 0.0, "states_at_fermi_level_per_eV_per_atom": 0.62, "unenhanced_sommerfeld_coefficient_mJ_per_K2_per_mol_of_atoms": 1.45, "density_g_per_cm3": 8.92, "volume_Å3_per_atom": 28.67, "magnetic_order": "none", "formation_energy_with_spin_orbit_eV_per_atom": -0.547, "band_gap_with_spin_orbit_eV": 0.0, "states_at_fermi_level_with_spin_orbit_per_eV_per_atom": 0.87, "dimensions_of_bonding": 3, "is_polar": false, "nearest_neighbours_Å": {"Ir–In": 2.57, "La–Ir": 2.72, "La–Bi": 3.63}, "neighbours": {"La": "2 Ir at 2.72 Å (180° apart) and 4 Bi at 3.63 Å", "Ir": "4 In at 2.57 Å and 2 La at 2.72 Å", "In": "2 Ir at 2.57 Å (180° apart), 4 In at 3.63 Å, 4 La at 3.74 Å and 4 Bi at 3.74 Å", "Bi": "4 La at 3.63 Å and 8 In at 3.74 Å [cuboctahedron]"}, "lowest_mixture_of_other_formulas": [{"formula": "IrIn2", "space_group": "Fm-3m", "share_of_atoms": 0.6, "formation_energy_eV_per_atom": -0.257, "structure_is_from": "Alexandria"}, {"formula": "LaBi", "space_group": "Fm-3m", "share_of_atoms": 0.4, "formation_energy_eV_per_atom": -1.305, "structure_is_from": "the Materials Project"}], "energy_above_that_mixture_meV_per_atom": 134}, "structure": {"cell": {"a": 5.136, "c": 5.435}, "sites": [["La", "1a", 0, 0, 0], ["Ir", "1b", 0, 0, 0.5], ["In", "2e", 0, 0.5, 0.5], ["Bi", "1c", 0.5, 0.5, 0]], "relaxed_in": "r²SCAN+rVV10", "before_relaxation": {"source": "a calculated one from the Alexandria database", "space_group": "P4/mmm", "cell": {"a": 5.196, "c": 5.477}, "sites": [["La", "1a", 0, 0, 0], ["Ir", "1b", 0, 0, 0.5], ["In", "2e", 0, 0.5, 0.5], ["Bi", "1c", 0.5, 0.5, 0]]}}, "notes_on_the_results": {"notes": ["No lower state came from starting with parallel or opposed spins.", "Spin–orbit coupling's change in the states at the Fermi level is so large that it may come from a sharp peak in the density of states, and is then unreliable."], "on_the_method": {"known_error": "On compounds with a large volume per atom in our tests, it missed measured formation enthalpies by 0.06 eV per atom and volumes by 1.7% on average. Its competing phases and elements may have used any of our builds. Put on one zero, their energies agreed within 0.13 meV per atom in nine of ten, but about one magnetic run in fifty ended in another state."}}, "run_times": {"relaxation_and_ground_state": ["The learned potential PET-MAD, first guess at the structure, which DFT may not use (5 atoms): 13 s on 4 vCPUs (AMD EPYC).", "r²SCAN+rVV10 single point, 10 runs: from 7 s (5 atoms, 256 k-points, light settings) to 29 s (10 atoms, 128 k-points, spin-polarised, light settings) on 4 vCPUs (AMD EPYC), summing to 2.4 min.", "r²SCAN+rVV10 single point (10 atoms, 128 k-points, spin-polarised, light settings): 12 s on 16 vCPUs (Intel Xeon).", "r²SCAN+rVV10 relaxation (5 atoms, 250 k-points, 4 steps): 13 s on 4 vCPUs (AMD EPYC).", "r²SCAN+rVV10 single point with band energies (5 atoms, 320 k-points, bands at 165 k-points): 13 s on 4 vCPUs (AMD EPYC).", "r²SCAN+rVV10 single point with density of states (5 atoms, 128 k-points, 1,024-point k-mesh for the density of states): 13 s on 4 vCPUs (AMD EPYC).", "r²SCAN+rVV10+SOC single point with density of states (5 atoms, 128 k-points, 1,024-point k-mesh for the density of states): 12 s on 16 vCPUs (AMD EPYC).", "Together these used 19 vCPU-minutes."]}}